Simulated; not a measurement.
{"formula": "TaNb4Ir5", "space_group": "P4/mmm", "property": "relaxed structure and formation energy", "method": {"name": "r²SCAN", "program": "dft", "known_error": "On alloys and other crystals with few anions or none in our tests, it missed measured formation enthalpies by 0.05 eV per atom and volumes by 1.5% on average. Its competing phases and elements may have used any of our builds. Put on one zero, their energies agreed within 0.13 meV per atom in nine of ten, but about one magnetic run in fifty ended in another state."}, "notes": ["A learned potential took the relaxation's first steps, and DFT finished it. No distortion of lower symmetry was looked for, except any that an order of spins or orbitals brings, so the crystal may be unstable against one.", "The values with spin–orbit coupling rest on a further run, with no atom moved. All the others leave it out.", "The hull is built from a list of measured and predicted phases of these elements, in the same method. Most of those were relaxed by a learned potential and then loosely by DFT, which in a few left the potential's cell as it was.", "In our tests the cohesive energies of 22 transition metals missed by 0.4 eV per atom on average, and a compound carries its elements' errors in proportion.", "The states at the Fermi level are averaged over about 0.1 eV.", "A label such as Nb1 counts that element's sites, in the structure's order.", "The formation energy is relative to bcc Ta, bcc Nb and fcc Ir.", "Our list of phases has no other structure of this formula, so none was compared."], "values": {"formation_energy_eV_per_atom": -0.601, "energy_above_hull_meV_per_atom": 13, "cohesive_energy_eV_per_atom": 7.53, "band_gap_eV": 0.0, "states_at_fermi_level_per_eV_per_atom": 0.75, "unenhanced_sommerfeld_coefficient_mJ_per_K2_per_mol_of_atoms": 1.76, "density_g_per_cm3": 15.86, "volume_Å3_per_atom": 15.84, "magnetic_order": "none", "formation_energy_with_spin_orbit_eV_per_atom": -0.599, "band_gap_with_spin_orbit_eV": 0.0, "states_at_fermi_level_with_spin_orbit_per_eV_per_atom": 0.76, "dimensions_of_bonding": 3, "is_polar": false, "nearest_neighbours_Å": {"Ta–Ir": 2.78, "Nb–Ir": 2.8}, "neighbours": {"Ta": "8 Ir at 2.78 Å and 4 Ta at 2.86 Å [cuboctahedron]", "Nb1": "8 Ir (4 at 2.80 and 4 at 2.82 Å) and 4 Nb at 2.86 Å [cuboctahedron]", "Nb2": "8 Ir at 2.80 Å and 4 Nb at 2.86 Å [cuboctahedron]", "Ir1": "8 Nb at 2.80 Å and 4 Ir at 2.86 Å [cuboctahedron]", "Ir2": "4 Ta at 2.78 Å, 4 Nb at 2.82 Å and 4 Ir at 2.86 Å [cuboctahedron]", "Ir3": "8 Nb at 2.80 Å and 4 Ir at 2.86 Å [cuboctahedron]"}, "shortest_distances_of_other_pairs_Å": {"Ta–Nb": 3.86}, "lowest_mixture_of_other_formulas": [{"formula": "Nb3Ir", "space_group": "Pm-3n", "share_of_atoms": 0.4, "formation_energy_eV_per_atom": -0.487, "structure_is_from": "the Materials Project"}, {"formula": "TaIr3", "space_group": "Pm-3m", "share_of_atoms": 0.4, "formation_energy_eV_per_atom": -0.751, "structure_is_from": "the Materials Project"}, {"formula": "NbIr", "space_group": "Cmcm", "share_of_atoms": 0.2, "formation_energy_eV_per_atom": -0.59}], "energy_above_that_mixture_meV_per_atom": 13}, "structure": {"cell": {"a": 2.865, "c": 19.305}, "sites": [["Ta", "1a", 0, 0, 0], ["Nb", "2g", 0, 0, 0.2], ["Nb", "2g", 0, 0, 0.3999], ["Ir", "1d", 0.5, 0.5, 0.5], ["Ir", "2h", 0.5, 0.5, 0.0984], ["Ir", "2h", 0.5, 0.5, 0.3]], "relaxed_in": "r²SCAN", "before_relaxation": {"source": "a calculated one from the Alexandria database", "space_group": "P4/mmm", "cell": {"a": 2.886, "c": 19.38}, "sites": [["Ta", "1a", 0, 0, 0], ["Nb", "2g", 0, 0, 0.1997], ["Nb", "2g", 0, 0, 0.3999], ["Ir", "1d", 0.5, 0.5, 0.5], ["Ir", "2h", 0.5, 0.5, 0.0983], ["Ir", "2h", 0.5, 0.5, 0.2997]]}}, "notes_on_the_results": {"notes": ["No lower state came from starting with parallel or opposed spins."]}, "run_times": {"relaxation_and_ground_state": ["The learned potential PET-MAD, first guess at the structure, which DFT may not use (10 atoms): 13 s on 4 vCPUs (AMD EPYC).", "r²SCAN single point, 11 runs: from 9 s (10 atoms, 196 k-points, light settings) to 34 s (20 atoms, 98 k-points, spin-polarised, light settings) on 4 vCPUs (AMD EPYC), summing to 3.5 min.", "r²SCAN relaxation (10 atoms, 242 k-points, 5 steps): 19 s on 4 vCPUs (AMD EPYC).", "r²SCAN single point with band energies (10 atoms, 288 k-points, bands at 155 k-points): 10 s on 16 vCPUs (AMD EPYC).", "r²SCAN single point with density of states (10 atoms, 162 k-points, 1,296-point k-mesh for the density of states): 21 s on 4 vCPUs (AMD EPYC).", "r²SCAN+SOC single point with density of states (10 atoms, 162 k-points, 1,296-point k-mesh for the density of states): 23 s on 16 vCPUs (AMD EPYC).", "Together these used 27 vCPU-minutes."]}}